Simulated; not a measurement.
{"formula": "Ba3CaMg8", "space_group": "R3m", "property": "electric field gradients and quadrupole couplings", "method": {"name": "r²SCAN", "program": "dft", "known_error": "In our tests on 74 crystals, 83 quadrupole couplings of various elements lay typically 10% from the measured ones, and within 25% four times in five, though small ones can be far off."}, "caution": "Some of these results are doubtful; see the notes after them.", "structure": {"cell": {"a": 6.519, "c": 31.957}, "sites": [["Ba", "3a", 0, 0, 0], ["Ba", "3a", 0, 0, 0.1255], ["Ba", "3a", 0, 0, 0.5013], ["Ca", "3a", 0, 0, 0.6256], ["Mg", "3a", 0, 0, 0.3122], ["Mg", "3a", 0, 0, 0.8139], ["Mg", "9b", 0.1656, 0.8344, 0.8981], ["Mg", "9b", 0.1691, 0.8309, 0.3944]], "relaxed_in": "r²SCAN", "starting_structure": "a calculated one from the Alexandria database"}, "values": {"sites": null}, "ground_state": {"method": "r²SCAN", "program": "dft", "energy_above_hull_meV_per_atom": 19, "magnetic_order": "none"}, "notes_on_the_results": {"notes": ["The gradients are for atoms at rest. Vzz is the tensor's principal value of largest size, in 10²¹ V/m², and η its asymmetry. C_Q is the size of eQVzz/h, for ²⁵Mg, which has spin 5/2 and Q = +199 mb (Stone, IAEA, INDC(NDS)-0833, 2021). A site's number counts its element's sites in the structure's order. None is given as a value, since a gradient at Mg didn't settle.", "At Mg1, Vzz = +0.075 along c and η = 0, so ²⁵Mg has C_Q = 0.360 MHz and its highest NQR line at 0.108 MHz. A coarser mesh of k-points changes it by 25%.", "At Mg2, Vzz = −0.005 along c and η = 0, so ²⁵Mg has C_Q = 0.024 MHz and its highest NQR line at 0.007 MHz.", "The gradient at Mg3 didn't settle, since its Vzz of about −0.10 changes by 0.04 on a coarser mesh of k-points.", "At Mg4, Vzz = −0.129 at right angles to c and η = 0.88, so ²⁵Mg has C_Q = 0.622 MHz and its highest NQR line at 0.168 MHz. A coarser mesh of k-points changes it by 7%.", "Vzz at other sites: Ba1 +1.41, Ba2 −1.21, Ba3 −0.96, Ca +0.18.", "At another element's site that isn't called unsure, a coarser mesh of k-points may change the gradient by up to a quarter, or by 0.04 × 10²¹ V/m² where it is small."]}, "run_times": {"this_property": ["r²SCAN single point with electric field gradients (12 atoms, 500 k-points): 13 s on 16 vCPUs (AMD EPYC).", "r²SCAN single point with electric field gradients (12 atoms, 256 k-points): 34 s on 4 vCPUs (AMD EPYC).", "Together these used 5.7 vCPU-minutes."]}}